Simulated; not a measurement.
{"formula": "Al4C2SeS", "space_group": "I-4", "property": "Pockels effect", "method": {"name": "r²SCAN perturbation theory for χ⁽²⁾, the Raman tensors, the Born charges and the vibrations at Γ, in a clamped cell at 0 K and at low optical frequency", "program": "The DFT code, with our own scripts for combining those by Veithen, Gonze and Ghosez's formula", "known_error": "In our tests on ten bulk crystals with gaps over 1.5 eV in r²SCAN, a main entry was typically 16% from the measured one and 0.6 to 1.3 times it, but three or four times off against films of AlN and GaN, and other entries were rougher."}, "notes": ["r is in Voigt's notation, with x, y and z along a, b and c. Symmetry gives the entries that aren't listed, and all change sign in the inverted crystal.", "Each largest value is over all polarisations of the light and directions of the field. The field's sense, which isn't given, is the one that makes r positive, and its parts' signs follow that.", "A field E changes the refractive index n by −n³rE/2.", "The remaining notes are on the crystal's structure and ground state.", "The gap in r²SCAN is typically 20 to 30% too narrow, by our tests."], "values": {"largest_r_pm_per_V": 0.86, "largest_n3r_pm_per_V": 13.7, "largest_n3r_over_the_permittivity_along_the_field_pm_per_V": 1.39, "of_the_largest_r": {"light_polarised": "at θ = 56° from z and φ = 43° from x", "field": "at θ = 53° from z and φ = 43° from x", "electrons_part_pm_per_V": 1.2, "ions_part_pm_per_V": -0.34, "clamped_permittivity_along_the_field": 10.3, "vibrations_that_give_most": [{"frequency_cm-1": 642, "part_pm_per_V": -0.12, "kinetic_energy": "92% on C"}, {"frequency_cm-1": 760, "part_pm_per_V": -0.1, "kinetic_energy": "77% on C and 23% on Al"}, {"frequency_cm-1": 715, "part_pm_per_V": -0.08, "kinetic_energy": "75% on C and 24% on Al"}]}, "of_the_largest_n3r_over_the_permittivity": {"light_polarised": "at θ = 68° from z and φ = 43° from x", "field": "at θ = 29° from z and φ = 43° from x", "refractive_index": 2.528, "r_pm_per_V": 0.82, "electrons_part_pm_per_V": 1.11, "ions_part_pm_per_V": -0.29, "clamped_permittivity_along_the_field": 9.53, "vibrations_that_give_most": [{"frequency_cm-1": 760, "part_pm_per_V": -0.18, "kinetic_energy": "77% on C and 23% on Al"}, {"frequency_cm-1": 357, "part_pm_per_V": -0.1, "kinetic_energy": "92% on Al"}]}, "r_pm_per_V": {"r63": 0.76, "r41": 0.74, "r13": 0.05, "r51": 0.05}, "electrons_parts_pm_per_V": {"r63": 1.01, "r41": 1.07, "r13": -0.05, "r51": -0.05}, "ions_parts_pm_per_V": {"r63": -0.25, "r41": -0.33, "r13": 0.1, "r51": 0.1}, "refractive_indices_for_light_polarised": {"across c": 2.538, "along c": 2.466}}, "structure": {"cell": {"a": 5.099, "c": 9.741}, "sites": [["Al", "8g", 0.1685, 0.2448, 0.1273], ["C", "2a", 0, 0, 0], ["C", "2c", 0, 0.5, 0.25], ["Se", "2b", 0, 0, 0.5], ["S", "2d", 0, 0.5, 0.75]], "relaxed_in": "r²SCAN", "starting_structure": "a calculated one from the Open Quantum Materials Database"}, "ground_state": {"method": "r²SCAN", "program": "dft", "energy_above_hull_meV_per_atom": 8, "magnetic_order": "none"}, "notes_on_the_results": {"notes": ["The electrons' response keeps r²SCAN's own gap, which is about 1.9 eV on its k-mesh, though a mesh can miss the band edges. The cell is clamped, as above its acoustic resonances, so the part that a piezoelectric strain adds is left out.", "The product n³r is largest for about the same light and field as r."]}, "run_times": {"this_property": ["r²SCAN DFPT Raman tensors and χ⁽²⁾ with their ground state (8 atoms, 5×5×5 k-mesh, 7×7×7 k-mesh for the density and further k-points of its own for the field's response): 57 s on 16 vCPUs (AMD EPYC).", "r²SCAN DFPT Γ-point phonons, permittivity and Born charges with their ground state (8 atoms, 128 k-points, 128-point k-mesh for the density and further k-points of its own for the field's response): 23 s on 16 vCPUs (AMD EPYC).", "Together these used 21 vCPU-minutes."]}}